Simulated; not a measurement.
{"formula": "Sr2Ir3PdGa4", "space_group": "P-4m2", "property": "optical response and colour of a metal", "method": {"name": "r²SCAN", "program": "dft", "known_error": "In our tests on 21 metals, its reflectance near 633 nm missed the measured one by 4 percentage points in the median, but by 19 to 28 in copper, TiN and AuAl₂, and in an earlier test by 38 in VN."}, "notes": ["The spectrum is that of independent particles, without local fields or spin–orbit coupling. The free electrons' damping isn't calculated, but taken as 0.1 eV. The transitions between bands are smeared by 0.1 eV, and their lifetimes, which would smooth peaks and dips, are left out.", "A reflectance is a flat surface's at normal incidence, and the colour is that of its mirror reflection in daylight. They and ε are means over polarisations. The film is free-standing and has that mean ε, and the sunlight is AM1.5G. The sphere is far smaller than the wavelength, and a value for a range is a mean over photon energy.", "The lowest plasmon is taken as the first energy at which ε₁ rises through zero with an ε₂ under 2, or under 5 if that zero is sharp. The strongest peak of energy loss can lie far higher. Over 8 eV ε₁ often grazes zero, so the plasmon can be many eV wide, and another zero could have counted. Its energy hasn't been tested against measurement."], "structure": {"cell": {"a": 4.317, "c": 10.263}, "sites": [["Sr", "2g", 0, 0.5, 0.2476], ["Ir", "1a", 0, 0, 0], ["Ir", "2g", 0, 0.5, 0.6278], ["Pd", "1b", 0.5, 0.5, 0], ["Ga", "1c", 0.5, 0.5, 0.5], ["Ga", "1d", 0, 0, 0.5], ["Ga", "2g", 0, 0.5, 0.8733]], "relaxed_in": "r²SCAN", "starting_structure": "a calculated one from the Alexandria database"}, "values": {"unscreened_plasma_energy_of_free_electrons_eV": 3.72, "least_unscreened_plasma_energy_over_polarisations_eV": 3.07, "polarisation_of_plasmon_and_onset": "across c", "lowest_plasmon_eV": 13.02, "interband_onset_eV": null, "reflectance_percent": {"450 nm": 56, "550 nm": 60, "633 nm": 61, "650 nm": 61}, "permittivity_at_633_nm": {"ε1": -6.1, "ε2": 22}, "interband_ε2": {"0.5 eV": 62, "0.75 eV": 50, "1 eV": 40, "1.25 eV": 31, "1.5 eV": 26, "2 eV": 21, "3 eV": 10, "5 eV": 4.8}, "plasmonic_quality_−ε1/ε2_at_633_nm": 0.28, "colour_CIELAB": {"L*": 81, "a*": 1, "b*": 3, "C*": 3}, "sunlight_absorbed_by_an_opaque_piece_percent": 38, "daylight_through_a_10_nm_film_percent": 25, "width_of_hyperbolic_range_eV": 0.0, "absorption_of_a_small_sphere_in_water_um2_per_um3": {"400 to 700 nm": 18, "700 to 1350 nm": 5.0}, "mean_interband_ε2_from_800_to_2500_nm": 41}, "ground_state": {"method": "r²SCAN", "program": "dft", "energy_above_hull_meV_per_atom": 23, "magnetic_order": "none"}, "notes_on_the_results": {"notes": ["The free electrons' plasma energy is 3.72 eV (4.0 across c and 3.1 along c). The plasmon is given for light polarised across c, where the crystal conducts best. That polarisation's ε₁ first rises through zero at 5.51 eV, but with an ε₂ of 3.5 that is too damped to count as a plasmon. With such a loss a zero counts only if its width is under a fifth of its energy, and this one's width is more than that energy. The lowest zero that is sharp, or has little loss, is the plasmon at 13.02 eV.", "For light polarised across c, the ε₂ of the transitions between bands is already over 1 at 0.3 eV, the lowest energy that is looked at, so no onset is given. A clear window, in which it stays under 1 just above the plasmon, is looked for only where the plasmon lies under 5 eV.", "The absorption of a small sphere of it in water has no strong, clear peak between 0.5 and 5 eV, but rises to 84 μm² per μm³ by 5 eV. The sphere's plasmon needs ε₁ near −3.5 and a small ε₂.", "From 5.51 eV to 6.19 eV, ε₁ is negative for one polarisation and positive for another, and that is the widest of several such stretches. But to count as hyperbolic it has to be larger in size than ε₂ in both, and no such range is 0.05 eV wide. Within that stretch it comes nearest at 5.96 eV, where ε is 0.70 + 3.1i across c and −0.81 + 3.9i along c."]}, "run_times": {"this_property": ["r²SCAN single point with independent-particle optics (10 atoms, 294 k-points, 147-point k-mesh for the optics, 160 bands, k·p interpolation between the k-points): 95 s on 4 vCPUs (AMD EPYC)."]}}